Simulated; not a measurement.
{"formula": "Mg3Nb6O11", "space_group": "P-3m1", "property": "vacancy", "of": {"defect": "Nb vacancy", "charge": 0}, "method": {"name": "r²SCAN supercell, relaxed in a fixed cell", "program": "dft", "known_error": "In 25 pure metals the vacancy's energy was 0.3 eV from the measured one on average and up to 1.1 eV off, and five vacancies other than O's in compounds with a gap were 0.2 to 1.1 eV too low; no alloy or metallic compound was checked, and of magnetic compounds only two oxides, whose O vacancies were 0.3 and 0.9 eV too high."}, "notes": ["It is in a supercell of 120 atoms that repeats every 10.5 Å.", "In the compound the chemical potential of Nb is at most its element's, and wherever it is lower, the vacancy costs less by as much.", "Only the neutral defect was calculated, though in a crystal with a gap a charged one may cost less."], "structure": {"cell": {"a": 6.049, "c": 7.467}, "sites": [["Mg", "1a", 0, 0, 0], ["Mg", "2d", "1/3", "2/3", 0.0765], ["Nb", "6i", 0.1544, 0.8456, 0.653], ["O", "2d", "1/3", "2/3", 0.8123], ["O", "3f", 0.5, 0, 0.5], ["O", "6i", 0.1559, 0.8441, 0.1733]], "relaxed_in": "r²SCAN", "starting_structure": "a measured one from the Crystallography Open Database"}, "values": {"formation_energy_with_its_atom_put_in_its_element_eV": 3.7, "the_same_with_no_atom_moved_eV": 6.03, "element_as": "bcc Nb (space group Im-3m)", "change_of_net_moment_muB": 1.0}, "ground_state": {"method": "r²SCAN", "program": "dft", "energy_above_hull_meV_per_atom": 0, "magnetic_order": "none"}, "notes_on_the_results": {"notes": ["Relaxing moves the nearest atoms: 5 O by 0.07 to 0.17 Å outwards.", "The crystal's gap in r²SCAN is 0.50 eV, and the vacancy leaves no level deep in it, and no free electrons or holes.", "A learned potential (PET-OMat) gave DFT its first guess, and found no other low minimum by pushing the atoms around this vacancy. Six further starting structures for DFT had a new bond or two between the vacancy's anions. Those gave no clearly lower form.", "The remaining notes are on the crystal's structure and ground state.", "At its size, the gap in r²SCAN is typically 20 to 40% too narrow, by our tests, and can be under half the real one."]}, "run_times": {"this_property": ["The learned potential PET-OMat, relaxations of a supercell with a vacancy (119 atoms, 1 defect position): 88 s on 16 vCPUs (AMD EPYC).", "r²SCAN relaxation in a fixed cell, 15 runs (12 k-points): from 2.4 min (119 atoms, 8 steps) to 7.2 min (119 atoms, spin-polarised, 7 steps) on 16 vCPUs (AMD EPYC), summing to 66 min.", "r²SCAN single point, 16 runs (119 atoms, spin-polarised): from 1.9 min (12 k-points) to 4.2 min (24 k-points) on 16 vCPUs (AMD EPYC), summing to 47 min.", "r²SCAN single point (20 atoms, 72 k-points): 9 s on 4 vCPUs (AMD EPYC).", "Together these used 30 vCPU-hours.", "Its runs, timed or not, include those on the perfect crystal, but not any shared ones behind its element's energy."]}}